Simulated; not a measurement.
{"formula": "FeNi2Cu", "space_group": "Pmmm", "property": "Bader charges", "method": {"name": "r²SCAN, with Bader's analysis of the density", "program": "our DFT code", "known_error": "In our tests on over 100 crystals, our DFT code's and VASP's mean charges of an element differed by 0.01 e in the median, and by about 0.3 e at most, in perchlorates, where our DFT code's match a calculation with all the electrons."}, "notes": ["A Bader charge is not an oxidation state: in a salt it's usually smaller, and in an alloy it also counts how the atoms share the space.", "Our own script averages the atoms' charges, and gives any maximum of the density on a bond between two like atoms of a non-metal or metalloid to those atoms.", "Electrons between the atoms, as in an electride, count as an atom's unless the density has a maximum there.", "The remaining notes are on the crystal's structure and ground state.", "r²SCAN puts the magnetic metals Cr, Fe and Co too low in energy beside many of their compounds, so one that has been made can seem unstable, most of all where that element is among its competing phases.", "r²SCAN can give a metal moments that are too large, or that the real one lacks, and can choose the wrong order."], "structure": {"cell": {"a": 2.549, "b": 3.383, "c": 5.138}, "sites": [["Fe", "1a", 0, 0, 0], ["Ni", "2t", 0.5, 0.5, 0.2499], ["Cu", "1c", 0, 0, 0.5]], "relaxed_in": "r²SCAN", "starting_structure": "a calculated one from the Alexandria database"}, "values": {"mean_charges_e": {"Fe": 0.43, "Ni": -0.2, "Cu": -0.04}, "mean_basin_volumes_Å3": {"Fe": 10.5, "Ni": 11.4, "Cu": 11.0}}, "ground_state": {"method": "r²SCAN", "program": "our DFT code", "energy_above_hull_meV_per_atom": 51, "magnetic_order": "ferromagnetic"}, "run_times": {"this_property": ["Our DFT code, r²SCAN single point with Bader charges (4 atoms, 4,536 k-points, spin-polarised): 44 s on 16 vCPUs (AMD EPYC)."]}}